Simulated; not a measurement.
{"formula": "AlRu2O6", "space_group": "P321", "property": "altermagnetism and spin splitting", "method": {"name": "r²SCAN", "program": "dft", "known_error": "Its classing of a given order agreed with a second analysis for all 137 antiferromagnets in our tests, so it is as sure as the calculated order and structure."}, "notes": ["These values belong to the calculated collinear order, which may well not be the real one, and another order would have others.", "The remaining notes are on the crystal's structure and ground state.", "Without a U, r²SCAN can turn an insulating oxide or halide with moments into a metal.", "r²SCAN can give a metal moments that are too large, or that the real one lacks, and can choose the wrong order."], "caution": "The crystal's structure or ground state is in some doubt; see the notes after the results.", "values": {"is_altermagnet": false, "largest_spin_moment_within_a_sphere_μB": 1.23}, "structure": {"cell": {"a": 8.418, "c": 4.316}, "sites": [["Al", "1a", 0, 0, 0], ["Al", "2d", "1/3", "2/3", 0.4921], ["Ru", "3e", 0.3466, 0, 0], ["Ru", "3f", 0.6806, 0, 0.5], ["O", "6g", 0.1031, 0.2174, 0.2305], ["O", "6g", 0.1169, 0.5702, 0.256], ["O", "6g", 0.2176, 0.4492, 0.7278]], "relaxed_in": "r²SCAN", "starting_structure": "a calculated one from the Alexandria database"}, "ground_state": {"method": "r²SCAN", "program": "dft", "energy_above_hull_meV_per_atom": 23, "magnetic_order": "antiferromagnetic", "kind_of_order_is_decided_in_this_method": false}, "notes_on_the_results": {"notes": ["In the calculated order, spins are opposed in 2/3 of the Ru1–Ru2 pairs at 3.54 Å and in none of the Ru1–Ru1 pairs at 4.32 Å. An element's sites are numbered as they come in the structure. The real crystal's pattern can be another.", "It isn't an altermagnet, since a translation takes one spin's atoms to the other's, which makes the two spins' bands the same at every k-point. None of the orders that were searched is one.", "The remaining notes are on the crystal's structure and ground state.", "The magnetic order is undecided, since the lowest states are too close to rank with confidence.", "In its magnetic order, a distortion strains the crystal by up to 0.7% and shifts atoms by up to 0.02 Å, which is averaged out in the structure that is given.", "The ground state leaves out spin–orbit coupling, which is strong on Ru, and can change or remove the moments, and with them the order and any gap."]}}